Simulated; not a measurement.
{"formula": "MnIn2TeO8", "space_group": "Cmmm", "property": "effective masses", "method": {"name": "r²SCAN+U without spin–orbit coupling or phonons, as the bare bands' conductivity masses, averaged over each edge's carriers at 300 K", "program": "The DFT code and BoltzTraP2 26.3.1"}, "notes": ["A carrier's mass is the harmonic mean over directions.", "The distance to the next band is the least at one k-point, among the states within 0.1 eV of the edge.", "The masses are averaged over magnetic domains.", "The moments are held in their order, which a real crystal may have lost at 300 K. Another order, even of nearly the same energy, can halve or double a heavy mass.", "These masses can depend strongly on the U, and with the same U two codes differed by a quarter in one of our tests. Real carriers in such a crystal may hop as small polarons, which are left out.", "The remaining notes are on the crystal's structure and ground state.", "In our tests on oxides, the gap in r²SCAN with a U missed measured ones by 0.5 eV on average, and was about as often too wide as too narrow.", "r²SCAN+U can choose the wrong magnetic order, or give one to a crystal that really has none."], "caution": "Some of these results are doubtful; see the notes after them.", "structure": {"cell": {"a": 6.568, "b": 6.913, "c": 6.203}, "sites": [["Mn", "2a", 0, 0, 0], ["In", "4l", 0, 0.5, 0.2424], ["Te", "2d", 0, 0, 0.5], ["O", "4g", 0.2819, 0, 0], ["O", "4h", 0.2901, 0, 0.5], ["O", "8n", 0, 0.1774, 0.2545]], "relaxed_in": "r²SCAN+U (U = 1.7 eV on Mn)", "starting_structure": "a guess, made by putting other elements into a known structure and scaling its cell"}, "values": {"electron_mass_mₑ": 4.8, "electron_masses_by_direction_mₑ": {"along c": 2.3, "along a": 9.3, "along b": 13}, "electron_density_of_states_mass_mₑ": 5.4, "effective_density_of_conduction_states_at_300_K_per_cm3": 3.1e+20, "distance_to_the_next_conduction_band_of_its_spin_eV": 0.61, "hole_mass_mₑ": 3.1, "hole_masses_by_direction_mₑ": {"along a": 1.9, "along c": 3.9, "along b": 5.4}, "hole_density_of_states_mass_mₑ": 2.8, "effective_density_of_valence_states_at_300_K_per_cm3": 1.2e+20, "distance_to_the_next_valence_band_of_its_spin_eV": 0.22}, "ground_state": {"method": "r²SCAN+U", "program": "dft", "energy_above_hull_meV_per_atom": 94, "magnetic_order": "antiferromagnetic"}, "notes_on_the_results": {"notes": ["The gap of these bands, 1.32 eV, is well under HSE06's, 2.55, but HSE06 can overstate the gaps of such compounds, so either may be the nearer.", "The magnetic cell is twice as large as the crystal's primitive cell. That folds the bands, so the next band can be the same one, brought from another wavevector."], "on_the_method": {"known_error": "We have no test on magnets or on bands as narrow as its electrons' and holes', whose masses depend strongly on the functional and the U, and whose real carriers often hop as small polarons."}}, "run_times": {"this_property": ["r²SCAN+U single point with band energies, 5 runs (24 atoms, 128 k-points, spin-polarised): from 16 s (bands at 12 k-points) to 66 s (bands at 297 k-points) on 16 vCPUs (AMD EPYC), summing to 4.2 min.", "BoltzTraP2, band interpolation and Boltzmann transport (24 atoms, 12 bands, 334 irreducible k-points): 7 s on 4 vCPUs (AMD EPYC).", "Together these used 68 vCPU-minutes."]}}